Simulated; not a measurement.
{"formula": "ScSb3Te6", "space_group": "R-3m", "property": "quasiparticle band gap", "method": {"name": "G₀W₀ from r²SCAN, without phonons or spin–orbit coupling, but for the values that name the coupling", "program": "dft", "known_error": "In our tests on 16 semiconductors with heavy atoms, none an oxide, G₀W₀ from r²SCAN missed the measured band gap by 0.2 eV on average without spin–orbit coupling, and by 0.13 with it."}, "notes": ["For the gap with spin–orbit coupling, each band edge is moved as the coupling moves it in r²SCAN.", "The DFT code gives the quasiparticle levels, and our own scripts extrapolate them in plane waves and k-points and interpolate them onto a denser mesh of k-points.", "Coordinates of k are in the reciprocal axes of the conventional cell."], "structure": {"cell": {"a": 8.486, "c": 31.159}, "sites": [["Sc", "6c", 0, 0, 0.3897], ["Sb", "18h", 0.166, 0.834, 0.9348], ["Te", "3a", 0, 0, 0], ["Te", "6c", 0, 0, 0.2133], ["Te", "9e", 0.5, 0, 0], ["Te", "18h", 0.1575, 0.8425, 0.5524]], "relaxed_in": "r²SCAN+rVV10", "starting_structure": "an ordered model of a disordered alloy, made by putting other elements into a structure from the Materials Project or the Crystallography Open Database and relaxing it with the learned potential PET-OMat"}, "values": {"band_gap_eV": 1.15, "gap_type": "indirect", "valence_top_at": "zone-boundary point k = (0, 0.5, 1)", "conduction_bottom_at": "Γ", "least_direct_gap_eV": 1.25, "least_direct_gap_at": "Γ", "numerical_error_eV": 0.06, "quasiparticle_weight_at_valence_top": 0.75, "quasiparticle_weight_at_conduction_bottom": 0.73, "gap_between_the_same_states_in_r²SCAN_eV": 0.71, "gap_between_the_same_states_with_bare_exchange_eV": 5.8, "band_gap_with_spin_orbit_eV": 1.07, "least_direct_gap_with_spin_orbit_eV": 1.14}, "ground_state": {"method": "r²SCAN+rVV10", "program": "dft", "energy_above_hull_meV_per_atom": 8, "band_gap_eV": 0.7, "band_gap_with_spin_orbit_eV": 0.62, "magnetic_order": "none"}, "notes_on_the_results": {"notes": ["G₀W₀ starts from r²SCAN without rVV10, whose gap on this structure is 0.71 eV.", "On 9 k-points, with the screening and the empty bands cut off at 100 eV, G₀W₀'s gap is an unconverged 1.04 eV. Extrapolating the mesh, from 4 and 9 points, changes that by +0.04 eV. Extrapolating the basis, by runs with harder PAW files and cutoffs of up to 260 eV on a coarser mesh, and by a remainder that is fitted to higher cutoffs in small cells, changes it by +0.07 eV. An edge lies between the mesh's points, where the correction is interpolated. The numerical error is about ±0.06 eV, mostly from the basis."]}, "run_times": {"this_property": ["G₀W₀@r²SCAN quasiparticle energies with their ground state, 3 runs (20 atoms): from 19 s (4 k-points, 1,623 bands, 100 eV screening cutoff) to 56 s (9 k-points, 1,623 bands, 100 eV screening cutoff) on 16 vCPUs (AMD EPYC), summing to 2.1 min.", "G₀W₀@r²SCAN quasiparticle energies with their ground state, 2 runs (20 atoms, 1 k-point): 34 s (1,623 bands, 100 eV screening cutoff) and 60 s (1,752 bands, 105 eV screening cutoff) on 4 vCPUs (AMD EPYC).", "G₀W₀@r²SCAN quasiparticle energies with their ground state (20 atoms, 1 k-point, 6,336 bands, 260 eV screening cutoff): 4.2 min on 60 vCPUs (Intel Xeon).", "r²SCAN+rVV10 single point with band energies (20 atoms, 49 k-points, bands at 2 k-points): 13 s on 16 vCPUs (AMD EPYC).", "r²SCAN single point (20 atoms, 16 k-points): 10 s on 4 vCPUs (AMD EPYC).", "r²SCAN single point (20 atoms, 108 k-points): 12 s on 16 vCPUs (AMD EPYC).", "r²SCAN single point with band energies, 2 runs (20 atoms, 49 k-points): 12 s (bands at 19 k-points) and 15 s (bands at 39 k-points) on 16 vCPUs (AMD EPYC).", "r²SCAN+SOC single point with band energies (20 atoms, 25 k-points, with a search for the band edges over many further k-points): 77 s on 16 vCPUs (AMD EPYC).", "Together these used 5.4 vCPU-hours."]}}